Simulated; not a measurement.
{"formula": "Rh4PdIn5", "space_group": "P4/mmm", "property": "orbital make-up of the electronic states", "method": {"name": "r²SCAN, with Löwdin's projections of the states", "program": "our DFT code", "known_error": "In our tests on 61 crystals, our DFT code and VASP agreed within 0.05 eV on a centre and 1 point on a share nine times in ten, but another choice of orbitals often changes a share by 10 to 60% of itself, and typically moves a centre by 0.1 eV, or by 0.3 for an early metal's d and 0.7 for a metal's p."}, "notes": ["Our DFT code projects the states on free atoms' orbitals, made orthogonal by Löwdin's method, and our own script averages over energy, so counts and shares are approximate.", "A shell's centre is the mean energy of the middle 80% of its filled states, over all its element's atoms, and its marks are the means around their 10% and 90% points. Its count includes its share of the bonds, so a formally empty shell has one too.", "Energies are from the Fermi level, and states are counted down to −12 eV, or −17 for In 5s and In 5p. A shell may have gaps between its marks, so its centre is a mean and needn't be a level. Weight in a distant band can pull a mark far out, and the centre too.", "Densities of states are of both spins, and are converged to about 5%, except beside narrow peaks and in dips. Those at the Fermi level are averaged over about 0.1 eV, so beside a steep edge they take in its tail.", "The rest of the states lies in shells that aren't named, such as most elements' outer s, or in no orbital, as between the atoms. Most metals' empty p shells aren't projected on, so their neighbours' counts and shares take in part of that weight.", "These states are calculated without spin–orbit coupling, which would split In 5p."], "values": {"filled_shells": {"Rh 4d": {"electrons_per_atom": 8.5, "centre_eV": -2.52, "lower_mark_eV": -4.5, "upper_mark_eV": -1.2}, "Pd 4d": {"electrons_per_atom": 9.4, "centre_eV": -3.42, "lower_mark_eV": -5.0, "upper_mark_eV": -2.0}, "In 5s": {"electrons_per_atom": 0.9, "centre_eV": -7.02, "lower_mark_eV": -9.2, "upper_mark_eV": -4.2}, "In 5p": {"electrons_per_atom": 2.0, "centre_eV": -4.2, "lower_mark_eV": -7.9, "upper_mark_eV": -1.3}}, "states_at_the_fermi_level_per_eV_per_atom": 0.38, "mean_states_per_eV_per_atom_in_ranges_from_the_fermi_level": {"−1.5 to 0 eV": 0.48, "−0.3 to 0 eV": 0.34, "0 to 0.3 eV": 0.39, "0 to 1.5 eV": 0.4}, "shares_at_the_fermi_level_percent": {"Rh 4d": 56, "In 5p": 28, "Pd 4d": 6, "In 5s": 4, "the rest": 7}, "states_at_the_fermi_level_per_eV_per_atom_of_its_element": {"Rh 4d": 0.52, "Pd 4d": 0.22, "In 5s": 0.03, "In 5p": 0.21}}, "structure": {"cell": {"a": 3.154, "c": 16.735}, "sites": [["Rh", "2g", 0, 0, 0.2039], ["Rh", "2g", 0, 0, 0.4016], ["Pd", "1a", 0, 0, 0], ["In", "1d", 0.5, 0.5, 0.5], ["In", "2h", 0.5, 0.5, 0.1039], ["In", "2h", 0.5, 0.5, 0.3024]], "relaxed_in": "r²SCAN", "starting_structure": "a calculated one from the Alexandria database"}, "ground_state": {"method": "r²SCAN", "program": "our DFT code", "energy_above_hull_meV_per_atom": 2, "magnetic_order": "none"}, "notes_on_the_results": {"notes": ["Within 1.5 eV of the Fermi level the density of states, per eV and atom and averaged over about 0.1 eV, is highest (1.57) at the lower end of that range. Within 1.5 eV of the Fermi level it is lowest (0.26) at the upper end of that range."]}, "run_times": {"this_property": ["Our DFT code, r²SCAN single point with density of states (10 atoms, 363 k-points, 1,764-point k-mesh for the density of states): 19 s on 16 vCPUs (AMD EPYC)."]}}